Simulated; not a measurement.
{"formula": "Li3YPu2S6", "space_group": "C2/m", "property": "orbital make-up of the electronic states", "method": {"name": "r²SCAN, with Löwdin's projections of the states", "program": "our DFT code", "known_error": "In our tests on 61 crystals, our DFT code and VASP agreed within 0.05 eV on a centre and 1 point on a share nine times in ten, but another choice of orbitals often changes a share by 10 to 60% of itself, and typically moves a centre by 0.1 eV, or by 0.3 for an early metal's d and 0.7 for a metal's p."}, "notes": ["Our DFT code projects the states on free atoms' orbitals, made orthogonal by Löwdin's method, and our own script averages over energy, so counts and shares are approximate.", "A shell's centre is the mean energy of the middle 80% of its filled states, over all its element's atoms, and its marks are the means around their 10% and 90% points. Its count includes its share of the bonds, so a formally empty shell has one too.", "In reality the 5f states of Pu are much changed by spin–orbit coupling and by correlation, which are left out, so their figures are only a rough guide.", "The shares of the highest filled and the lowest empty state are means over any states that are degenerate with them. Those within 0.3 eV can differ, since a flatter band nearby can outweigh that state.", "The rest of the states lies in shells that aren't named, such as most elements' outer s, or in no orbital, as between the atoms. Most metals' empty p shells aren't projected on, so their neighbours' counts and shares take in part of that weight.", "The d shells of Y and Pu are wide enough to take in part of the neighbours' states, so their weight in the filled states can be too high.", "The remaining notes are on the crystal's structure and ground state.", "A partly filled 5f shell has several states in r²SCAN, and a calculation can end in one that is up to 0.1 eV per atom above the lowest, with another gap and another ranking of the magnetic orders.", "r²SCAN puts the filled 5f levels of plutonium too high and the empty ones too low, so the real gap may be much wider than r²SCAN's.", "With spin–orbit coupling a gap in r²SCAN is usually too narrow, so it needn't be nearer the real one than the gap without.", "r²SCAN can choose the wrong magnetic order, or give one to a crystal that really has none."], "caution": "The crystal's structure or ground state is in some doubt; see the notes after the results.", "structure": {"cell": {"a": 6.905, "b": 11.956, "c": 6.574, "beta": 110.46}, "sites": [["Li", "2a", 0, 0, 0], ["Li", "4g", 0, 0.3379, 0], ["Y", "2d", 0, 0.5, 0.5], ["Pu", "4h", 0, 0.1671, 0.5], ["S", "4i", 0.2556, 0, 0.7508], ["S", "8j", 0.2521, 0.1638, 0.2482]], "relaxed_in": "r²SCAN", "starting_structure": "a calculated one from the Alexandria database"}, "values": {"filled_shells": {"Y 4d": {"electrons_per_atom": 1.7, "centre_eV": null, "lower_mark_eV": null, "upper_mark_eV": -2.0}, "Pu 6d": {"electrons_per_atom": 2.1, "centre_eV": null, "lower_mark_eV": null, "upper_mark_eV": -2.4}, "Pu 5f": {"electrons_per_atom": 5.3, "centre_eV": -0.61, "lower_mark_eV": -2.2, "upper_mark_eV": 0.0}, "S 3p": {"electrons_per_atom": 4.8, "centre_eV": -2.93, "lower_mark_eV": -4.2, "upper_mark_eV": -1.9}}, "shares_within_0.3_eV_of_the_valence_band_top_percent": {"Pu 5f": 92, "S 3p": 6, "Pu 6d": 1, "Y 4d": 1, "the rest": 1}, "shares_within_0.3_eV_of_the_conduction_band_bottom_percent": {"Pu 5f": 87, "S 3p": 6, "Pu 6d": 3, "Y 4d": 2, "the rest": 2}, "shares_of_the_highest_filled_state_percent": {"Pu 5f": 98, "S 3p": 1}, "shares_of_the_lowest_empty_state_percent": {"Pu 5f": 88, "Pu 6d": 4, "Y 4d": 3, "S 3p": 3, "the rest": 2}}, "ground_state": {"method": "r²SCAN", "program": "our DFT code", "energy_above_hull_meV_per_atom": 9, "magnetic_order": "antiferromagnetic"}, "notes_on_the_results": {"notes": ["Part of Y 4d lies far down, among the s bands, which pull its lower mark down to −12.0 eV, and can pull its centre too, which comes out at −4.06 eV, so neither is given as a value.", "Part of Pu 6d lies far down, among the s bands, which pull its lower mark down to −12.7 eV, and can pull its centre too, which comes out at −5.11 eV, so neither is given as a value.", "Energies are from the valence-band top, and states are counted down to −12 eV, or −17 for Y 4d, Pu 6d and S 3p. A shell may have gaps between its marks, so its centre is a mean and needn't be a level. Weight in a distant band can pull a mark far out, and the centre too.", "The remaining notes are on the crystal's structure and ground state.", "The ground state's moments on plutonium are the spins alone, without the orbital moments that spin–orbit coupling brings. The real moments on plutonium, and their order, may be quite different, or they may vanish.", "In its magnetic order, a distortion shifts atoms by up to 0.01 Å, which is averaged out in the structure that is given.", "The ground state's band edges weren't searched for again with spin–orbit coupling, so its gap with that may be too wide."]}, "run_times": {"this_property": ["Our DFT code, r²SCAN single point with density of states (48 atoms, 48 k-points, 196-point k-mesh for the density of states, spin-polarised): 21 min on 16 vCPUs (Intel Xeon)."]}}